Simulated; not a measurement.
{"formula": "YCrO4", "space_group": "I4_122", "property": "shifts of the vibrations at Γ with pressure", "method": {"name": "harmonic modes at Γ, from force constants by displacements in r²SCAN+U, in cells with 1% less and more volume, with the shape and atoms relaxed, in the same magnetic order", "program": "The DFT code, with our own scripts for the modes and their slopes", "known_error": "We haven't tested a magnet's slopes against measurement, but in 14 insulators without moments, half of 62 measured slopes, all under 10 cm⁻¹ per GPa, were met within 0.4."}, "notes": ["A Grüneisen parameter is −d ln ν/d ln V, and a slope is that times the frequency over the bulk modulus, both at zero pressure and 0 K.", "In our tests, two codes' Grüneisen parameters differed by up to 0.15 for lines above 170 cm⁻¹, and mostly by up to 0.4 for those from 90 to 150, and none under 90 was compared. For a line near 90 cm⁻¹ that pressure softens fast, they were −5.9 and −4.4.", "Polar modes are taken at their transverse frequencies.", "The remaining notes are on the crystal's structure and ground state.", "r²SCAN+U can choose the wrong magnetic order, or give one to a crystal that really has none.", "With a U, an order of the d orbitals can distort a crystal far more than it really does."], "values": {"highest_mode_slope_cm-1_per_GPa": 6.2, "highest_mode_gruneisen_parameter": 0.94, "least_gruneisen_parameter_of_modes_from_50_cm-1": -9.8, "modes": [{"frequency_cm-1": 88, "symmetry": "B1", "allowed_in": "Raman", "gruneisen_parameter": -9.8, "slope_cm-1_per_GPa": -6.4, "kinetic_energy_and_motion": "O 100%; turns CrO₄ groups"}, {"frequency_cm-1": 133, "symmetry": "E", "allowed_in": "Raman and infrared", "gruneisen_parameter": 0.1, "slope_cm-1_per_GPa": 0.1, "kinetic_energy_and_motion": "Y 39%, Cr 32%, O 29%"}, {"frequency_cm-1": 157, "symmetry": "B1", "allowed_in": "Raman", "gruneisen_parameter": 1.4, "slope_cm-1_per_GPa": 1.7, "kinetic_energy_and_motion": "Y 82%"}, {"frequency_cm-1": 164, "symmetry": "E", "allowed_in": "Raman and infrared", "gruneisen_parameter": -0.1, "slope_cm-1_per_GPa": -0.2, "kinetic_energy_and_motion": "O 66%, Y 33%; turns CrO₄ groups"}, {"frequency_cm-1": 181, "symmetry": "A2", "allowed_in": "infrared", "gruneisen_parameter": -1.45, "slope_cm-1_per_GPa": -1.9, "kinetic_energy_and_motion": "O 99%; turns CrO₄ groups"}, {"frequency_cm-1": 199, "symmetry": "E", "allowed_in": "Raman and infrared", "gruneisen_parameter": 1.64, "slope_cm-1_per_GPa": 2.4, "kinetic_energy_and_motion": "Y 43%, O 35%, Cr 22%"}, {"frequency_cm-1": 214, "symmetry": "A2", "allowed_in": "infrared", "gruneisen_parameter": 2.5, "slope_cm-1_per_GPa": 4.0, "kinetic_energy_and_motion": "O 51%, Y 47%; stretches Y–O"}, {"frequency_cm-1": 241, "symmetry": "B2", "allowed_in": "Raman", "gruneisen_parameter": -0.44, "slope_cm-1_per_GPa": -0.8, "kinetic_energy_and_motion": "O 100%; bends CrO₄ groups"}, {"frequency_cm-1": 256, "symmetry": "E", "allowed_in": "Raman and infrared", "gruneisen_parameter": 3.18, "slope_cm-1_per_GPa": 6.0, "kinetic_energy_and_motion": "O 45%, Cr 28%, Y 26%; stretches Y–O"}, {"frequency_cm-1": 266, "symmetry": "B1", "allowed_in": "Raman", "gruneisen_parameter": 1.51, "slope_cm-1_per_GPa": 3.0, "kinetic_energy_and_motion": "O 47%, Cr 37%, Y 16%; shifts CrO₄ groups"}, {"frequency_cm-1": 275, "symmetry": "E", "allowed_in": "Raman and infrared", "gruneisen_parameter": 0.98, "slope_cm-1_per_GPa": 2.0, "kinetic_energy_and_motion": "O 87%; stretches Y–O"}, {"frequency_cm-1": 303, "symmetry": "E", "allowed_in": "Raman and infrared", "gruneisen_parameter": 0.35, "slope_cm-1_per_GPa": 0.8, "kinetic_energy_and_motion": "O 76%, Cr 21%"}, {"frequency_cm-1": 318, "symmetry": "A1", "allowed_in": "Raman", "gruneisen_parameter": 0.22, "slope_cm-1_per_GPa": 0.5, "kinetic_energy_and_motion": "O 100%; bends CrO₄ groups"}, {"frequency_cm-1": 378, "symmetry": "A1", "allowed_in": "Raman", "gruneisen_parameter": 0.39, "slope_cm-1_per_GPa": 1.1, "kinetic_energy_and_motion": "O 100%; bends CrO₄ groups"}, {"frequency_cm-1": 384, "symmetry": "E", "allowed_in": "Raman and infrared", "gruneisen_parameter": 0.17, "slope_cm-1_per_GPa": 0.5, "kinetic_energy_and_motion": "O 87%; bends CrO₄ groups"}, {"frequency_cm-1": 403, "symmetry": "A2", "allowed_in": "infrared", "gruneisen_parameter": 1.02, "slope_cm-1_per_GPa": 3.0, "kinetic_energy_and_motion": "O 50%, Cr 42%; bends CrO₄ groups"}, {"frequency_cm-1": 429, "symmetry": "B1", "allowed_in": "Raman", "gruneisen_parameter": 0.99, "slope_cm-1_per_GPa": 3.2, "kinetic_energy_and_motion": "O 74%, Cr 25%; bends CrO₄ groups"}, {"frequency_cm-1": 441, "symmetry": "B2", "allowed_in": "Raman", "gruneisen_parameter": 0.58, "slope_cm-1_per_GPa": 1.9, "kinetic_energy_and_motion": "O 100%; bends CrO₄ groups"}, {"frequency_cm-1": 764, "symmetry": "E", "allowed_in": "Raman and infrared", "gruneisen_parameter": 0.91, "slope_cm-1_per_GPa": 5.2, "kinetic_energy_and_motion": "O 74%, Cr 26%; stretches Cr–O antisymmetrically"}, {"frequency_cm-1": 792, "symmetry": "A2", "allowed_in": "infrared", "gruneisen_parameter": 1.09, "slope_cm-1_per_GPa": 6.4, "kinetic_energy_and_motion": "O 68%, Cr 31%; stretches Cr–O antisymmetrically"}, {"frequency_cm-1": 794, "symmetry": "B2", "allowed_in": "Raman", "gruneisen_parameter": 0.96, "slope_cm-1_per_GPa": 5.7, "kinetic_energy_and_motion": "O 100%; stretches Cr–O symmetrically"}, {"frequency_cm-1": 808, "symmetry": "B1", "allowed_in": "Raman", "gruneisen_parameter": 1.11, "slope_cm-1_per_GPa": 6.6, "kinetic_energy_and_motion": "O 75%, Cr 25%; stretches Cr–O antisymmetrically"}, {"frequency_cm-1": 860, "symmetry": "E", "allowed_in": "Raman and infrared", "gruneisen_parameter": 0.82, "slope_cm-1_per_GPa": 5.2, "kinetic_energy_and_motion": "O 70%, Cr 30%; stretches Cr–O antisymmetrically"}, {"frequency_cm-1": 895, "symmetry": "A1", "allowed_in": "Raman", "gruneisen_parameter": 0.94, "slope_cm-1_per_GPa": 6.2, "kinetic_energy_and_motion": "O 100%; stretches Cr–O symmetrically"}], "bulk_modulus_GPa": 135, "percent_change_of_axes_for_1_percent_of_volume": {"a": 0.41, "c": 0.19}}, "measured": ["The measured highest Raman-active phonon that isn't an LO mode is 863 cm⁻¹, by Raman scattering, on a powder (Errandonea et al., arXiv:1201.5249, 2012).", "A measured frequency includes anharmonicity, which a harmonic one leaves out, and a mode that the measurement doesn't see can lie higher.", "Measured on YCrO4 (zircon, I41/amd): bulk modulus 136 GPa (powder, 300 K, high-pressure XRD)."], "structure": {"cell": {"a": 7.114, "c": 6.245}, "sites": [["Y", "4a", 0, 0, 0], ["Cr", "4b", 0, 0, 0.5], ["O", "16g", 0.0049, 0.6829, 0.9237]], "relaxed_in": "r²SCAN+U (U = 1 eV on Cr)", "starting_structure": "a measured one from the Crystallography Open Database"}, "ground_state": {"method": "r²SCAN+U", "program": "dft", "energy_above_hull_meV_per_atom": 0, "magnetic_order": "ferromagnetic"}, "notes_on_the_results": {"notes": ["A separate calculation of its harmonic spectrum, by frozen waves, found no imaginary mode at its own wavevectors.", "The remaining notes are on the crystal's structure and ground state.", "The crystal's structure is within 0.1 Å of space group I4_1/amd.", "The crystal's relaxation began in space group I4_1/amd with 12 atoms in the primitive cell, and didn't keep that symmetry.", "In our tests on oxides of tetravalent or pentavalent Cr, so narrow a gap in r²SCAN with a U was typically a quarter of HSE06's. So it may be several times too narrow, though the only one that we could set against measurement was too wide."]}, "run_times": {"this_property": ["r²SCAN+U relaxation in a fixed cell, 5 runs (12 atoms, 256 k-points, spin-polarised): from 12 s (1 step) to 26 s (4 steps) on 16 vCPUs (AMD EPYC), summing to 98 s.", "r²SCAN+U finite-difference Γ-point phonons with their ground state, 3 runs (12 atoms, 256 k-points, spin-polarised): 2.5 to 3.5 min each on 16 vCPUs (AMD EPYC), summing to 8.8 min.", "Together these used 2.8 vCPU-hours."]}}